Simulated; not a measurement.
{"formula": "ZnBeTe2", "space_group": "I-42d", "property": "band gap", "method": {"name": "HSE06, without phonons or spin–orbit coupling, but for the values that name the coupling", "program": "dft", "known_error": "In our tests on 150 semiconductors to which it gave 1 to 4 eV, HSE06 missed the measured gap by 0.3 eV on average, and was up to about 1 eV too narrow in ionic ones."}, "notes": ["HSE06's band edges were sought on its k-mesh, at points where the ground state's bands lie at or near their edges, and where its own levels pointed to a narrower gap. So a place that symmetry doesn't fix is usually taken from those bands, and is only rough.", "The change that spin–orbit coupling makes to the gap is from HSE06 made self-consistent with it.", "In our tests on 16 gaps under 4 eV, HSE06 with the coupling was 0.2 eV narrower than measured on average, and it can be 1 eV narrower in an ionic crystal.", "Coordinates of k are in the reciprocal axes of the conventional cell."], "values": {"band_gap_eV": 2.78, "gap_type": "indirect", "valence_top_at": "Γ", "conduction_bottom_at": "near k = (0, 0, 0.4)", "least_direct_gap_eV": 2.83, "least_direct_gap_at": "Γ", "band_gap_with_spin_orbit_eV": 2.47, "least_direct_gap_with_spin_orbit_eV": 2.52}, "structure": {"cell": {"a": 5.872, "c": 11.636}, "sites": [["Zn", "4a", 0, 0, 0], ["Be", "4b", 0, 0, 0.5], ["Te", "8d", 0.276, 0.25, 0.125]], "relaxed_in": "r²SCAN+rVV10", "starting_structure": "a calculated one from the Alexandria database"}, "ground_state": {"method": "r²SCAN+rVV10", "program": "dft", "energy_above_hull_meV_per_atom": 6, "band_gap_eV": 2.32, "band_gap_with_spin_orbit_eV": 2.03, "magnetic_order": "none"}, "notes_on_the_results": {"notes": ["At their nearest, the two edges' k-points lie 0.22 Å⁻¹ apart."]}, "run_times": {"this_property": ["HSE06 single point with band energies, 2 runs (8 atoms): 7 s (16 k-points, bands at 2 k-points) and 16 s (75 k-points, bands at 4 k-points) on 16 vCPUs (AMD EPYC).", "HSE06+SOC single point with band energies (8 atoms, 16 k-points, bands at 2 k-points): 42 s on 16 vCPUs (AMD EPYC).", "Together these used 17 vCPU-minutes."]}}